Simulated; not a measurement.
{"formula": "K3MgMn2Cl9", "space_group": "P-3m1", "property": "band gap", "method": {"name": "HSE06, without phonons or spin–orbit coupling", "program": "dft"}, "notes": ["Excitations within a partly filled d shell can absorb light far below this gap.", "The remaining notes are on the crystal's structure and ground state.", "r²SCAN+U+rVV10 can choose the wrong magnetic order, or give one to a crystal that really has none."], "values": {"band_gap_eV": 5.46, "gap_type": "indirect", "valence_top_at": "A", "conduction_bottom_at": "Γ", "least_direct_gap_eV": 5.51, "least_direct_gap_at": "Γ", "sizes_of_the_largest_moments_within_atomic_spheres_μB": {"Mn": 4.45}}, "structure": {"cell": {"a": 7.038, "c": 8.62}, "sites": [["K", "1a", 0, 0, 0], ["K", "2d", "1/3", "2/3", 0.3336], ["Mg", "1b", 0, 0, 0.5], ["Mn", "2d", "1/3", "2/3", 0.8319], ["Cl", "3e", 0.5, 0, 0], ["Cl", "6i", 0.1655, 0.8345, 0.6652]], "relaxed_in": "r²SCAN+U+rVV10 (U = 1.7 eV on Mn)", "starting_structure": "a calculated one from the Alexandria database"}, "ground_state": {"method": "r²SCAN+U+rVV10", "program": "dft", "energy_above_hull_meV_per_atom": 29, "band_gap_eV": 4.78, "magnetic_order": "antiferromagnetic"}, "notes_on_the_results": {"on_the_method": {"known_error": "We have no test on such salts of divalent manganese, and in our tests on ten ionic halides without moments, to which it gave 4 to 6 eV, HSE06 was 1.1 to 2.6 eV narrower than the measured band gap."}}, "run_times": {"this_property": ["HSE06 single point with band energies (15 atoms, 18 k-points, bands at 2 k-points, spin-polarised): 51 s on 16 vCPUs (Intel Xeon)."]}}